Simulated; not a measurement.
{"formula": "BaCeNiSe4", "space_group": "P2_1/m", "property": "relaxed structure and formation energy", "method": {"name": "r²SCAN+rVV10", "program": "dft", "known_error": "On compounds with a large volume per atom in our tests, it missed measured formation enthalpies by 0.06 eV per atom and volumes by 1.7% on average. Its competing phases and elements may have used any of our builds. Put on one zero, their energies agreed within 0.13 meV per atom in nine of ten, but about one magnetic run in fifty ended in another state."}, "notes": ["A learned potential took the relaxation's first steps, and DFT finished it. No distortion of lower symmetry was looked for, except any that an order of spins or orbitals brings, so the crystal may be unstable against one.", "The hull is built from a list of measured and predicted phases of these elements, in the same method. Most of those were relaxed by a learned potential and then loosely by DFT, which in a few left the potential's cell as it was.", "In our tests the cohesive energies of 22 transition metals missed by 0.4 eV per atom on average, and a compound carries its elements' errors in proportion.", "The states at the Fermi level are averaged over about 0.1 eV.", "A label such as Se1 counts that element's sites, in the structure's order.", "Our list of phases has no other structure of this formula, so none was compared.", "r²SCAN leaves the 4f electron of trivalent Ce at the Fermi level, which can make an insulator a metal. A partly filled 4f shell has several states in r²SCAN, and a calculation can end in one that is up to 0.1 eV per atom above the lowest.", "Without a U, r²SCAN+rVV10 can turn an insulating sulfide or selenide with moments into a metal, as r²SCAN did GaV₄S₈ in our tests, though most such metals had no gap in HSE06 either.", "r²SCAN+rVV10 can give a metal moments that are too large, or that the real one lacks, and can choose the wrong order.", "The moment on Ce is the spin alone, without the orbital moment, which opposes the spin and is usually larger."], "values": {"formation_energy_eV_per_atom": -1.566, "energy_above_hull_meV_per_atom": 53, "cohesive_energy_eV_per_atom": 4.75, "band_gap_eV": 0.0, "states_at_fermi_level_per_eV_per_atom": 0.53, "unenhanced_sommerfeld_coefficient_mJ_per_K2_per_mol_of_atoms": 1.26, "density_g_per_cm3": 5.94, "volume_Å3_per_atom": 26.04, "magnetic_order": "antiferromagnetic", "kind_of_order_is_decided_in_this_method": true, "net_moment_μB_per_formula_unit": 0.0, "dimensions_of_bonding": 3, "is_polar": false, "nearest_neighbours_Å": {"Ni–Se": 2.33, "Ce–Se": 2.93, "Ba–Se": 3.24}, "neighbours": {"Ba": "8 Se at 3.24 to 3.41 Å", "Ce": "8 Se at 2.93 to 3.21 Å and 1 Ni at 3.33 Å", "Ni": "4 Se (3 at 2.33 and 1 at 2.35 Å) and 1 Ce at 3.33 Å [NiSe₄, with angles of 84, 104 and 119°]", "Se1": "1 Ni at 2.35 Å, 3 Ce (1 at 2.96 and 2 at 3.21 Å) and 1 Ba at 3.28 Å", "Se2": "1 Ni at 2.33 Å, 1 Ce at 2.93 Å and 3 Ba (1 at 3.24 and 2 at 3.25 Å)", "Se3": "1 Ni at 2.33 Å, 2 Ce at 3.06 Å and 2 Ba at 3.37 and 3.41 Å"}, "shortest_distances_of_other_pairs_Å": {"Ba–Ni": 3.76}, "lowest_mixture_of_other_formulas": [{"formula": "BaCe2Se4", "space_group": "Pnma", "share_of_atoms": 0.5, "formation_energy_eV_per_atom": -2.292, "structure_is_by_analogy": true}, {"formula": "Ni3Se4", "space_group": "Fd-3m", "share_of_atoms": 0.25, "formation_energy_eV_per_atom": -0.378, "structure_is_from": "the Materials Project"}, {"formula": "BaSe", "space_group": "Fm-3m", "share_of_atoms": 0.143, "formation_energy_eV_per_atom": -2.395, "structure_is_from": "the Materials Project"}, {"formula": "NiSe2", "space_group": "Pa-3", "share_of_atoms": 0.107, "formation_energy_eV_per_atom": -0.346, "structure_is_from": "the Materials Project"}], "energy_above_that_mixture_meV_per_atom": 53}, "structure": {"cell": {"a": 7.064, "b": 6.096, "c": 8.916, "beta": 108.3}, "sites": [["Ba", "2e", 0.2396, 0.25, 0.4336], ["Ce", "2e", 0.2378, 0.25, 0.9408], ["Ni", "2e", 0.7407, 0.25, 0.8071], ["Se", "2e", 0.9093, 0.25, 0.0807], ["Se", "2e", 0.9273, 0.25, 0.6328], ["Se", "4f", 0.4869, 0.5062, 0.7742]], "relaxed_in": "r²SCAN+rVV10", "before_relaxation": {"source": "a calculated one from the Alexandria database", "space_group": "P2_1/m", "cell": {"a": 7.077, "b": 5.975, "c": 9.007, "beta": 106.64}, "sites": [["Ba", "2e", 0.241, 0.25, 0.4374], ["Ce", "2e", 0.2326, 0.25, 0.9425], ["Ni", "2e", 0.7468, 0.25, 0.8269], ["Se", "2e", 0.9164, 0.25, 0.0887], ["Se", "2e", 0.9361, 0.25, 0.6479], ["Se", "4f", 0.4871, 0.5062, 0.7787]]}}, "notes_on_the_results": {"notes": ["Through its 8 Se, Ba shares faces with 2 Ce, edges with 4 Ba, 2 Ce and 3 Ni, and corners with 2 Ba, 4 Ce and 2 Ni. Through its 8 Se, Ce shares faces with 2 Ba, edges with 2 Ba, 4 Ce and 4 Ni, and corners with 4 Ba and 2 Ce. Through its 4 Se, Ni shares edges with 3 Ba and 4 Ce, and corners with 2 Ba.", "The formation energy is relative to bcc Ba, fcc Ce, ferromagnetic fcc Ni and trigonal Se."]}, "run_times": {"relaxation_and_ground_state": ["The learned potential PET-OMat, first guess at the structure, which DFT may not use (14 atoms): 10 s on 4 vCPUs (AMD EPYC).", "r²SCAN+rVV10 single point (14 atoms, 24 k-points, spin-polarised): 5.7 min on 4 vCPUs (Intel Xeon).", "r²SCAN+rVV10 single point, 13 runs (spin-polarised): from 1.7 min (14 atoms, 96 k-points, light settings) to 17 min (28 atoms, 50 k-points, light settings) on 16 vCPUs, summing to 79 min.", "r²SCAN+rVV10 relaxation, 2 runs (14 atoms, spin-polarised): 21 min (120 k-points, 8 steps) and 23 min (252 k-points, 6 steps) on 16 vCPUs (Intel Xeon).", "r²SCAN+rVV10 single point, 19 runs: from 13 s (14 atoms, 100 k-points, light settings) to 1.9 min (14 atoms, 252 k-points, spin-polarised) on 16 vCPUs, summing to 15 min.", "r²SCAN+rVV10 relaxation (14 atoms, 252 k-points, spin-polarised, 6 steps): 4.9 min on 16 vCPUs (Intel Xeon).", "r²SCAN+rVV10 single point with band energies (14 atoms, 252 k-points, bands at 198 k-points, spin-polarised): 1.9 min on 16 vCPUs (AMD EPYC).", "Together these used 39 vCPU-hours."]}}